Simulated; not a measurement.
{"material": "amorphous B₀.₉Ti₀.₁O₁.₅₅ on GaP", "family": "amorphous insulators on silicon, germanium and other cubic channels", "design": {"channel": "GaP", "host": "B", "guest": "Ti", "share": 0.1, "nitrogen": 0}, "what": "one periodic stack of amorphous B₀.₉Ti₀.₁O₁.₅₅ and GaP(001), with two interfaces", "formula": "Ga48Ti6B52O102P40", "method": "A stack is periodic, with two abrupt interfaces on GaP(001), and has no native oxide, interlayer, hydrogen or fixed charge. Both of the channel's faces end in Ga. The insulator has just enough extra anions to take the electrons of the faces' cut bonds. The insulator was melted and quenched between the faces by the learned potential PET-MAD, with every mass set to 25 u, under restraints that keep the channel whole, its back bonds free of anions, the anions apart and the film unpolarised. Then r²SCAN relaxed it for up to about eight steps at one k-point, with the channel's inner planes held, and lined up the two sides by the potentials at their atoms. The insulator's edges are medians over 6 cells of the glass alone, which PET-MAD quenched and r²SCAN relaxed. They are from PBE0 with 1/ε∞ of exact exchange, in one snapshot of PET-MAD's zero-point and 300 K vibrations. The channel's edges are HSE06's at r²SCAN's lattice, with the valence edge raised as spin–orbit coupling raises r²SCAN's. The code is our DFT code, but for the channel's lattice and spin–orbit shift and the glass's ε∞, which are VASP's.", "check_against_measurements": {"summary": "This method failed its check, against internal photoemission from one group on 12 channels and photoemission from seven groups on silicon. Between channels, a change in the insulator's conduction edge over the channel's valence edge was 0.68 eV off (root mean square), where 0.5 was allowed and predicting no change gives 0.70. A change of insulator was 0.69 eV off for electrons, against 0.64, and 0.87 for holes, against 0.92. Without silica, both were about twice as far off as predicting no change. Against internal photoemission, the conduction edges of insulators other than silica lay 0.5 eV too low on silicon, on average, and 0.5 eV too high on germanium. Barriers for holes were 0.7 eV too high on average, and Al₂O₃'s and HfO₂'s on silicon 0.9 to 2.3 eV too high. Nine of the alloy channels weren't compared, SiGe among them. The channel's gap, which the barrier for electrons subtracts, is unchecked, as are the density, the permittivity and the bonds.", "properties": {}}, "caveats": ["The potential feels no long-range field, and it sets where the ions near the interface end up, and so the interface's dipole. Melting eight pairs again in r²SCAN moved their mean barriers by up to 0.7 eV, and the standard errors leave that out.", "A stack has a gap if r²SCAN gives it over 0.3 eV at its one k-point. The others are averaged in, and the mean is unsound if they are the majority.", "By our own rule, a cell is partly crystallised if its cations' strongest Bragg peak is over half a perfect crystal's. Glassy ones have 0.15 to 0.4 of it, and some lie between.", "The hybrid's gaps of these glasses can miss those of real films by about 2 eV either way. Silica's is 9.9 eV against a measured 8.9 (Afanas'ev and Stesmans, 2000)."], "this_stack": {"electron_barrier_ev": 1.396, "hole_barrier_ev": 5.039, "r2scan_gap_at_one_k_point_ev": 1.255}, "mean_of_all_stacks": {"electron_barrier_ev": 2.242, "hole_barrier_ev": 4.193, "percent_with_a_gap": 90.0}, "partly_crystallised": false, "strongest_bragg_peak_of_the_cations": 0.157, "mean_atom_of_the_channel_faces": {"bonds_to_insulator_anions": 2.0, "bonds_to_insulator_cations": 0.062, "bonds_along_the_face": 0.0, "share_with_under_four_bonds": 0.0}, "largest_force_left_ev_angstrom": 0.186, "quench_ps": 13.8, "structure_from_learned_potential": {"lattice_angstrom": [[10.9, 0.0, 0.0], [0.0, 10.9, 0.0], [0.0, 0.0, 33.703]], "sites_fractional": [["Ga", 0.0006, 0.9936, 0.3987], ["Ga", 0.2237, 0.2152, 0.4079], ["Ga", 0.0169, 0.5024, 0.4039], ["Ga", 0.2205, 0.747, 0.4047], ["Ga", 0.5048, 0.0055, 0.4053], ["Ga", 0.7455, 0.2471, 0.4035], ["Ga", 0.5191, 0.508, 0.405], ["Ga", 0.7774, 0.7698, 0.4069], ["P", 0.1328, 0.3678, 0.3654], ["P", 0.3682, 0.1176, 0.365], ["P", 0.1227, 0.8731, 0.3587], ["P", 0.3747, 0.6306, 0.3688], ["P", 0.6326, 0.3803, 0.3626], ["P", 0.8755, 0.129, 0.363], ["P", 0.6277, 0.8718, 0.367], ["P", 0.8808, 0.6251, 0.366], ["Ga", 0.0019, 0.2531, 0.3237], ["Ga", 0.252, 0.9994, 0.322], ["Ga", 0.9963, 0.7468, 0.322], ["Ga", 0.2557, 0.5009, 0.3257], ["Ga", 0.498, 0.2502, 0.3254], ["Ga", 0.7476, 1.0, 0.3244], ["Ga", 0.4995, 0.7501, 0.3257], ["Ga", 0.7553, 0.5034, 0.3235], ["P", 0.125, 0.125, 0.283], ["P", 0.375, 0.375, 0.283], ["P", 0.125, 0.625, 0.283], ["P", 0.375, 0.875, 0.283], ["P", 0.625, 0.125, 0.283], ["P", 0.875, 0.375, 0.283], ["P", 0.625, 0.625, 0.283], ["P", 0.875, 0.875, 0.283], ["Ga", 0.0, 0.0, 0.2426], ["Ga", 0.25, 0.25, 0.2426], ["Ga", 0.0, 0.5, 0.2426], ["Ga", 0.25, 0.75, 0.2426], ["Ga", 0.5, 0.0, 0.2426], ["Ga", 0.75, 0.25, 0.2426], ["Ga", 0.5, 0.5, 0.2426], ["Ga", 0.75, 0.75, 0.2426], ["P", 0.125, 0.375, 0.2021], ["P", 0.375, 0.125, 0.2021], ["P", 0.125, 0.875, 0.2021], ["P", 0.375, 0.625, 0.2021], ["P", 0.625, 0.375, 0.2021], ["P", 0.875, 0.125, 0.2021], ["P", 0.625, 0.875, 0.2021], ["P", 0.875, 0.625, 0.2021], ["Ga", 0.0, 0.25, 0.1617], ["Ga", 0.25, 0.0, 0.1617], ["Ga", 0.0, 0.75, 0.1617], ["Ga", 0.25, 0.5, 0.1617], ["Ga", 0.5, 0.25, 0.1617], ["Ga", 0.75, 0.0, 0.1617], ["Ga", 0.5, 0.75, 0.1617], ["Ga", 0.75, 0.5, 0.1617], ["P", 0.125, 0.125, 0.1213], ["P", 0.375, 0.375, 0.1213], ["P", 0.125, 0.625, 0.1213], ["P", 0.375, 0.875, 0.1213], ["P", 0.625, 0.125, 0.1213], ["P", 0.875, 0.375, 0.1213], ["P", 0.625, 0.625, 0.1213], ["P", 0.875, 0.875, 0.1213], ["Ga", 0.998, 0.0058, 0.0795], ["Ga", 0.2454, 0.2512, 0.0818], ["Ga", 0.0029, 0.4986, 0.0803], ["Ga", 0.2486, 0.7493, 0.0816], ["Ga", 0.5068, 0.9968, 0.0822], ["Ga", 0.7517, 0.2472, 0.0798], ["Ga", 0.5035, 0.5005, 0.082], ["Ga", 0.7498, 0.7496, 0.0795], ["P", 0.1239, 0.3724, 0.0387], ["P", 0.3779, 0.1249, 0.0469], ["P", 0.1272, 0.8765, 0.041], ["P", 0.3772, 0.6239, 0.0433], ["P", 0.6281, 0.379, 0.0407], ["P", 0.8747, 0.1288, 0.0372], ["P", 0.6343, 0.8842, 0.0397], ["P", 0.8764, 0.6196, 0.0392], ["Ga", 0.9784, 0.2704, 0.9951], ["Ga", 0.2667, 0.997, 0.0056], ["Ga", 0.9885, 0.764, 0.0026], ["Ga", 0.2798, 0.4757, 0.0042], ["Ga", 0.4969, 0.2494, 0.0066], ["Ga", 0.781, 0.9821, 0.9938], ["Ga", 0.4971, 0.7611, 0.0068], ["Ga", 0.7632, 0.4826, 0.9984], ["O", 0.2035, 0.0961, 0.7167], ["B", 0.914, 0.7487, 0.8744], ["O", 0.0917, 0.1685, 0.663], ["O", 0.058, 0.1926, 0.9559], ["O", 0.5008, 0.4985, 0.6691], ["B", 0.6732, 0.6716, 0.5974], ["O", 0.9278, 0.8825, 0.6122], ["B", 0.2984, 0.4384, 0.5072], ["B", 0.3816, 0.3322, 0.457], ["Ti", 0.906, 0.8816, 0.4834], ["O", 0.594, 0.1346, 0.9045], ["O", 0.477, 0.8261, 0.9256], ["B", 0.2746, 0.0009, 0.5223], ["O", 0.1164, 0.7144, 0.7541], ["O", 0.6235, 0.1798, 0.7418], ["O", 0.4485, 0.7861, 0.6854], ["B", 0.5916, 0.7443, 0.7876], ["O", 0.4763, 0.7612, 0.8576], ["B", 0.1624, 0.0731, 0.581], ["B", 0.7901, 0.1516, 0.607], ["B", 0.1857, 0.5915, 0.4678], ["B", 0.3767, 0.2571, 0.6079], ["O", 0.2331, 0.3105, 0.7803], ["B", 0.1085, 0.1677, 0.7038], ["O", 0.0782, 0.6983, 0.9553], ["O", 0.9882, 0.8389, 0.8903], ["O", 0.6944, 0.5513, 0.4961], ["O", 0.2612, 0.8788, 0.9232], ["B", 0.3597, 0.3135, 0.9404], ["O", 0.0856, 0.3613, 0.5634], ["B", 0.6036, 0.5639, 0.6614], ["B", 0.9793, 0.3673, 0.4766], ["O", 0.7335, 0.0348, 0.9457], ["O", 0.6037, 0.6651, 0.9046], ["B", 0.2317, 0.9954, 0.7384], ["O", 0.7725, 0.7314, 0.4617], ["O", 0.0443, 0.8148, 0.4923], ["O", 0.3173, 0.1249, 0.8052], ["O", 0.2203, 0.6841, 0.4907], ["O", 0.2068, 0.8533, 0.4445], ["O", 0.1553, 0.6185, 0.6419], ["B", 0.799, 0.6939, 0.8162], ["B", 0.4291, 0.4585, 0.6376], ["O", 0.4364, 0.3771, 0.4245], ["B", 0.112, 0.5999, 0.7713], ["O", 0.0418, 0.2401, 0.7281], ["B", 0.6634, 0.0852, 0.7202], ["Ti", 0.0791, 0.3419, 0.7703], ["B", 0.6535, 0.6002, 0.7318], ["O", 0.6237, 0.6106, 0.4321], ["O", 0.3873, 0.0552, 0.5172], ["O", 0.4161, 0.1402, 0.6141], ["Ti", 0.7869, 0.8953, 0.5827], ["O", 0.1289, 0.6104, 0.4303], ["O", 0.4365, 0.1843, 0.8587], ["O", 0.7337, 0.0457, 0.6008], ["O", 0.1466, 0.5874, 0.8109], ["O", 0.9424, 0.6206, 0.6349], ["O", 0.8835, 0.8617, 0.9792], ["O", 0.7317, 0.2519, 0.4585], ["B", 0.4676, 0.0496, 0.4859], ["B", 0.7139, 0.5419, 0.5355], ["B", 0.2099, 0.3649, 0.5679], ["O", 0.421, 0.9685, 0.8439], ["O", 0.0502, 0.12, 0.5947], ["O", 0.6776, 0.728, 0.8149], ["B", 0.3306, 0.2305, 0.7848], ["B", 0.7645, 0.4925, 0.7873], ["O", 0.9847, 0.5511, 0.5693], ["B", 0.9591, 0.8773, 0.6509], ["O", 0.0735, 0.5005, 0.7514], ["O", 0.2389, 0.5544, 0.9588], ["O", 0.615, 0.9687, 0.7218], ["B", 0.3965, 0.8252, 0.6501], ["O", 0.2415, 0.2852, 0.9318], ["O", 0.7561, 0.1106, 0.6934], ["O", 0.5754, 0.143, 0.976], ["O", 0.4395, 0.2622, 0.7668], ["O", 0.3759, 0.8737, 0.9832], ["B", 0.7855, 0.3778, 0.5842], ["O", 0.6211, 0.1238, 0.4193], ["Ti", 0.8855, 0.4868, 0.9162], ["B", 0.4296, 0.0931, 0.8272], ["O", 0.9127, 0.9614, 0.6785], ["B", 0.4958, 0.2028, 0.8923], ["O", 0.0393, 0.7915, 0.6645], ["O", 0.8887, 0.6411, 0.8934], ["O", 0.9536, 0.0459, 0.4806], ["O", 0.7377, 0.4287, 0.5511], ["O", 0.8551, 0.4367, 0.6122], ["O", 0.8689, 0.3928, 0.8727], ["O", 0.2527, 0.0948, 0.9631], ["B", 0.0177, 0.453, 0.5454], ["O", 0.7753, 0.3876, 0.808], ["O", 0.3514, 0.9552, 0.7369], ["O", 0.3276, 0.747, 0.6281], ["O", 0.6742, 0.6032, 0.6926], ["O", 0.1458, 0.9291, 0.7583], ["O", 0.0201, 0.2509, 0.4838], ["O", 0.6864, 0.5066, 0.7562], ["B", 0.5332, 0.1784, 0.771], ["B", 0.8472, 0.0646, 0.6725], ["B", 0.1864, 0.8125, 0.4842], ["O", 0.0454, 0.4936, 0.9322], ["B", 0.695, 0.6304, 0.4648], ["O", 0.7327, 0.5412, 0.9454], ["O", 0.9838, 0.3319, 0.8155], ["O", 0.0857, 0.1177, 0.4297], ["B", 0.3698, 0.8625, 0.942], ["O", 0.2477, 0.8862, 0.5128], ["O", 0.7038, 0.6444, 0.559], ["B", 0.2751, 0.634, 0.6324], ["O", 0.7634, 0.2551, 0.5888], ["O", 0.4018, 0.3828, 0.4946], ["B", 0.5172, 0.752, 0.8955], ["O", 0.2768, 0.449, 0.547], ["O", 0.9754, 0.4505, 0.5079], ["O", 0.3857, 0.3579, 0.9798], ["O", 0.4538, 0.9711, 0.4551], ["O", 0.4531, 0.346, 0.6223], ["B", 0.1806, 0.1886, 0.9504], ["O", 0.8928, 0.8894, 0.4247], ["O", 0.875, 0.7696, 0.8365], ["O", 0.2625, 0.2795, 0.5924], ["O", 0.3351, 0.5273, 0.6244], ["O", 0.871, 0.3808, 0.9707], ["O", 0.5947, 0.7042, 0.7485], ["B", 0.639, 0.1684, 0.4583], ["O", 0.6347, 0.5818, 0.6226], ["O", 0.4184, 0.9432, 0.6391], ["O", 0.886, 0.1461, 0.6394], ["O", 0.3005, 0.2376, 0.4546], ["B", 0.0479, 0.6793, 0.6462], ["O", 0.5668, 0.1315, 0.4887], ["B", 0.8784, 0.3697, 0.8325], ["O", 0.5808, 0.6508, 0.9763], ["B", 0.0197, 0.1478, 0.6318], ["B", 0.6344, 0.1076, 0.942], ["O", 0.1846, 0.8029, 0.8147], ["O", 0.214, 0.4733, 0.4782], ["O", 0.6815, 0.7906, 0.6085], ["B", 0.9302, 0.5359, 0.6053], ["O", 0.9414, 0.406, 0.4403], ["O", 0.1858, 0.6809, 0.8727], ["B", 0.6362, 0.6249, 0.9418], ["B", 0.4599, 0.8609, 0.8331], ["B", 0.1226, 0.575, 0.9487], ["O", 0.5372, 0.0967, 0.8007], ["O", 0.2356, 0.0144, 0.6086], ["Ti", 0.4867, 0.8694, 0.7299], ["B", 0.3549, 0.0321, 0.6191], ["O", 0.1863, 0.073, 0.5422], ["O", 0.4593, 0.2992, 0.9178], ["Ti", 0.1306, 0.7862, 0.9095], ["O", 0.8154, 0.888, 0.5316], ["B", 0.1499, 0.8162, 0.7754], ["B", 0.0196, 0.1393, 0.4657], ["O", 0.4943, 0.8246, 0.7924], ["O", 0.8401, 0.5902, 0.7989], ["B", 0.174, 0.6895, 0.8324]]}, "structure_after_r2scan": {"lattice_angstrom": [[10.9, 0.0, 0.0], [0.0, 10.9, 0.0], [0.0, 0.0, 33.703]], "sites_fractional": [["Ga", 0.9998, 0.9888, 0.3979], ["Ga", 0.2202, 0.2168, 0.408], ["Ga", 0.0076, 0.497, 0.4035], ["Ga", 0.2169, 0.7408, 0.4055], ["Ga", 0.5052, 0.0121, 0.4051], ["Ga", 0.7537, 0.2571, 0.4069], ["Ga", 0.5198, 0.5062, 0.4024], ["Ga", 0.7711, 0.7648, 0.4047], ["P", 0.1292, 0.3677, 0.3652], ["P", 0.3667, 0.1216, 0.3653], ["P", 0.1246, 0.87, 0.3586], ["P", 0.3714, 0.628, 0.3688], ["P", 0.637, 0.3779, 0.3623], ["P", 0.8741, 0.1298, 0.3647], ["P", 0.6245, 0.8743, 0.3668], ["P", 0.8797, 0.6245, 0.3649], ["Ga", 0.9996, 0.2509, 0.3237], ["Ga", 0.2523, 0.9999, 0.3221], ["Ga", 0.9966, 0.7468, 0.3216], ["Ga", 0.253, 0.4996, 0.3253], ["Ga", 0.4995, 0.2508, 0.3254], ["Ga", 0.7475, 0.0018, 0.3249], ["Ga", 0.4978, 0.7498, 0.3257], ["Ga", 0.755, 0.5027, 0.3227], ["P", 0.125, 0.125, 0.283], ["P", 0.375, 0.375, 0.283], ["P", 0.125, 0.625, 0.283], ["P", 0.375, 0.875, 0.283], ["P", 0.625, 0.125, 0.283], ["P", 0.875, 0.375, 0.283], ["P", 0.625, 0.625, 0.283], ["P", 0.875, 0.875, 0.283], ["Ga", 0.0, 0.0, 0.2426], ["Ga", 0.25, 0.25, 0.2426], ["Ga", 0.0, 0.5, 0.2426], ["Ga", 0.25, 0.75, 0.2426], ["Ga", 0.5, 0.0, 0.2426], ["Ga", 0.75, 0.25, 0.2426], ["Ga", 0.5, 0.5, 0.2426], ["Ga", 0.75, 0.75, 0.2426], ["P", 0.125, 0.375, 0.2021], ["P", 0.375, 0.125, 0.2021], ["P", 0.125, 0.875, 0.2021], ["P", 0.375, 0.625, 0.2021], ["P", 0.625, 0.375, 0.2021], ["P", 0.875, 0.125, 0.2021], ["P", 0.625, 0.875, 0.2021], ["P", 0.875, 0.625, 0.2021], ["Ga", 0.0, 0.25, 0.1617], ["Ga", 0.25, 0.0, 0.1617], ["Ga", 0.0, 0.75, 0.1617], ["Ga", 0.25, 0.5, 0.1617], ["Ga", 0.5, 0.25, 0.1617], ["Ga", 0.75, 0.0, 0.1617], ["Ga", 0.5, 0.75, 0.1617], ["Ga", 0.75, 0.5, 0.1617], ["P", 0.125, 0.125, 0.1213], ["P", 0.375, 0.375, 0.1213], ["P", 0.125, 0.625, 0.1213], ["P", 0.375, 0.875, 0.1213], ["P", 0.625, 0.125, 0.1213], ["P", 0.875, 0.375, 0.1213], ["P", 0.625, 0.625, 0.1213], ["P", 0.875, 0.875, 0.1213], ["Ga", 0.9962, 0.0064, 0.0787], ["Ga", 0.2465, 0.2501, 0.081], ["Ga", 0.0025, 0.4982, 0.0799], ["Ga", 0.2474, 0.75, 0.0813], ["Ga", 0.5052, 0.9981, 0.0821], ["Ga", 0.7502, 0.2477, 0.0796], ["Ga", 0.5007, 0.5026, 0.0818], ["Ga", 0.7495, 0.7486, 0.0801], ["P", 0.1215, 0.3705, 0.0373], ["P", 0.3794, 0.1248, 0.0441], ["P", 0.1258, 0.876, 0.0398], ["P", 0.3725, 0.6225, 0.0417], ["P", 0.6249, 0.3803, 0.0405], ["P", 0.8673, 0.1266, 0.0354], ["P", 0.6308, 0.8803, 0.0401], ["P", 0.8737, 0.6193, 0.0384], ["Ga", 0.9723, 0.27, 0.9941], ["Ga", 0.2639, 0.9964, 0.0037], ["Ga", 0.9844, 0.764, 0.0019], ["Ga", 0.2759, 0.4739, 0.0018], ["Ga", 0.4985, 0.2523, 0.004], ["Ga", 0.7716, 0.9737, 0.993], ["Ga", 0.4924, 0.761, 0.0058], ["Ga", 0.7575, 0.4838, 0.9976], ["O", 0.1419, 0.0709, 0.7129], ["B", 0.8922, 0.7549, 0.8768], ["O", 0.0314, 0.1458, 0.6595], ["O", 0.0471, 0.181, 0.9562], ["O", 0.4556, 0.5051, 0.6688], ["B", 0.63, 0.6668, 0.594], ["O", 0.8831, 0.8839, 0.611], ["B", 0.2695, 0.4368, 0.5085], ["B", 0.3715, 0.3572, 0.4552], ["Ti", 0.8978, 0.8736, 0.4807], ["O", 0.534, 0.0824, 0.9086], ["O", 0.4525, 0.8056, 0.9216], ["B", 0.2538, 0.0076, 0.521], ["O", 0.0452, 0.6801, 0.7532], ["O", 0.5605, 0.1759, 0.7353], ["O", 0.3818, 0.7671, 0.6925], ["B", 0.5697, 0.7495, 0.783], ["O", 0.4538, 0.741, 0.8539], ["B", 0.1198, 0.0641, 0.5785], ["B", 0.7352, 0.1453, 0.5994], ["B", 0.1657, 0.5913, 0.4713], ["B", 0.3148, 0.2437, 0.618], ["O", 0.1707, 0.2773, 0.7787], ["B", 0.0463, 0.142, 0.7004], ["O", 0.0664, 0.6887, 0.9534], ["O", 0.9704, 0.8441, 0.8916], ["O", 0.6648, 0.5546, 0.4921], ["O", 0.2425, 0.8724, 0.9239], ["B", 0.3469, 0.3064, 0.9393], ["O", 0.0577, 0.3558, 0.557], ["B", 0.5596, 0.5645, 0.6582], ["B", 0.9453, 0.3555, 0.4724], ["O", 0.6864, 0.9916, 0.9472], ["O", 0.5842, 0.6481, 0.9013], ["B", 0.1758, 0.9721, 0.7345], ["O", 0.7699, 0.7275, 0.4603], ["O", 0.036, 0.8095, 0.4914], ["O", 0.2709, 0.1073, 0.8082], ["O", 0.2162, 0.6853, 0.4906], ["O", 0.199, 0.8512, 0.444], ["O", 0.0804, 0.6032, 0.649], ["B", 0.7739, 0.7108, 0.817], ["B", 0.37, 0.449, 0.645], ["O", 0.4498, 0.3717, 0.4248], ["B", 0.0447, 0.5716, 0.7743], ["O", 0.9779, 0.2106, 0.7253], ["B", 0.6002, 0.0858, 0.7115], ["Ti", 0.0152, 0.3051, 0.7698], ["B", 0.6349, 0.6099, 0.7271], ["O", 0.624, 0.619, 0.4262], ["O", 0.3599, 0.0712, 0.5137], ["O", 0.3489, 0.1263, 0.6271], ["Ti", 0.7508, 0.8846, 0.5774], ["O", 0.1209, 0.6017, 0.4321], ["O", 0.4188, 0.1624, 0.8548], ["O", 0.6896, 0.0385, 0.5886], ["O", 0.0902, 0.5697, 0.8127], ["O", 0.8804, 0.6219, 0.6252], ["O", 0.887, 0.8666, 0.9769], ["O", 0.7201, 0.2587, 0.461], ["B", 0.4462, 0.064, 0.4837], ["B", 0.6719, 0.5394, 0.5315], ["B", 0.1771, 0.3424, 0.5672], ["O", 0.3846, 0.9473, 0.8415], ["O", 0.0044, 0.1114, 0.5895], ["O", 0.6551, 0.7476, 0.8107], ["B", 0.275, 0.2083, 0.7856], ["B", 0.7488, 0.5106, 0.7855], ["O", 0.9525, 0.5415, 0.5639], ["B", 0.8943, 0.8719, 0.6507], ["O", 0.0025, 0.4675, 0.7571], ["O", 0.23, 0.5483, 0.9558], ["O", 0.5556, 0.9679, 0.7124], ["B", 0.3257, 0.805, 0.6577], ["O", 0.2247, 0.2874, 0.9334], ["O", 0.6895, 0.1165, 0.6838], ["O", 0.5989, 0.1727, 0.9713], ["O", 0.3797, 0.246, 0.7658], ["O", 0.3729, 0.8736, 0.9806], ["B", 0.7306, 0.3725, 0.5789], ["O", 0.6221, 0.1273, 0.4198], ["Ti", 0.8738, 0.4851, 0.9156], ["B", 0.3908, 0.0721, 0.8251], ["O", 0.8425, 0.9591, 0.6763], ["B", 0.4614, 0.1707, 0.8918], ["O", 0.9586, 0.7776, 0.6669], ["O", 0.8745, 0.6439, 0.8941], ["O", 0.9435, 0.0389, 0.4772], ["O", 0.6784, 0.4232, 0.5466], ["O", 0.8122, 0.4289, 0.6035], ["O", 0.841, 0.3945, 0.8714], ["O", 0.2485, 0.0933, 0.9608], ["B", 0.983, 0.4417, 0.5398], ["O", 0.752, 0.4043, 0.8056], ["O", 0.2997, 0.952, 0.7389], ["O", 0.2564, 0.7256, 0.6366], ["O", 0.6385, 0.6036, 0.6871], ["O", 0.0925, 0.8895, 0.7478], ["O", 0.0004, 0.2463, 0.4797], ["O", 0.682, 0.5227, 0.7513], ["B", 0.4757, 0.1641, 0.7659], ["B", 0.7847, 0.064, 0.6663], ["B", 0.18, 0.8124, 0.4838], ["O", 0.0383, 0.4892, 0.9262], ["B", 0.6845, 0.6334, 0.4615], ["O", 0.7207, 0.5366, 0.9438], ["O", 0.9293, 0.2886, 0.816], ["O", 0.0859, 0.1124, 0.4294], ["B", 0.3546, 0.8532, 0.9404], ["O", 0.2348, 0.8901, 0.5127], ["O", 0.6684, 0.6397, 0.5562], ["B", 0.2024, 0.6135, 0.6419], ["O", 0.6992, 0.2531, 0.5866], ["O", 0.3763, 0.4353, 0.4875], ["B", 0.495, 0.7325, 0.8923], ["O", 0.2711, 0.3946, 0.5467], ["O", 0.9261, 0.4337, 0.5042], ["O", 0.384, 0.3579, 0.9764], ["O", 0.4391, 0.9819, 0.4537], ["O", 0.3915, 0.3325, 0.6326], ["B", 0.1695, 0.1846, 0.9502], ["O", 0.8912, 0.8811, 0.4224], ["O", 0.8421, 0.7831, 0.8406], ["O", 0.2069, 0.2669, 0.5986], ["O", 0.2615, 0.5045, 0.6368], ["O", 0.869, 0.3865, 0.969], ["O", 0.5775, 0.7135, 0.7439], ["B", 0.6255, 0.178, 0.4582], ["O", 0.5837, 0.5788, 0.6187], ["O", 0.3447, 0.9241, 0.6472], ["O", 0.8319, 0.135, 0.6323], ["O", 0.2824, 0.2688, 0.4546], ["B", 0.9752, 0.6697, 0.6466], ["O", 0.5421, 0.1487, 0.4868], ["B", 0.8422, 0.3631, 0.8323], ["O", 0.5738, 0.6537, 0.9738], ["B", 0.9656, 0.1319, 0.6265], ["B", 0.605, 0.0839, 0.9427], ["O", 0.1468, 0.7802, 0.8066], ["O", 0.1643, 0.4788, 0.4902], ["O", 0.6395, 0.7864, 0.6043], ["B", 0.8843, 0.5306, 0.5971], ["O", 0.9137, 0.3933, 0.4347], ["O", 0.1594, 0.6821, 0.8691], ["B", 0.6231, 0.6189, 0.9394], ["B", 0.4281, 0.8413, 0.831], ["B", 0.1135, 0.5666, 0.9457], ["O", 0.485, 0.0732, 0.7927], ["O", 0.1816, 0.9965, 0.6069], ["Ti", 0.4363, 0.8696, 0.7308], ["B", 0.2894, 0.0159, 0.6258], ["O", 0.1612, 0.0742, 0.5413], ["O", 0.437, 0.2768, 0.914], ["Ti", 0.1117, 0.783, 0.9088], ["O", 0.7991, 0.8756, 0.5282], ["B", 0.0961, 0.7838, 0.7692], ["B", 0.0106, 0.1333, 0.4632], ["O", 0.4599, 0.8115, 0.7891], ["O", 0.8183, 0.6079, 0.7999], ["B", 0.133, 0.6756, 0.8297]]}, "definitions": "The barrier for holes is the channel's valence edge less the insulator's, and that for electrons is the insulator's conduction edge less the channel's. By our own rule, the glass's valence edge passes over one filled level for every 20 anions, which in oxides usually puts it 0.2 to 0.7 eV under the highest, and with nitrogen can put it further. Its conduction edge passes over up to as many empty levels that are spread over fewer than ten atoms.", "run_times": ["r²SCAN and HSE06 on the channel's crystal in our DFT code (8 atoms): 15 s on 16 vCPUs (AMD EPYC).", "melt, quench and vibrations of the glass with PET-MAD, 6 runs (130 atoms): 2,050 to 2,421 s each on 4 vCPUs (Intel Xeon).", "r²SCAN relaxation of the glass in our DFT code, 6 runs (130 atoms): 234 to 874 s each on 16 vCPUs (AMD EPYC).", "levels of the glass in our DFT code, once with HSE06 and twice with dielectric-dependent PBE0, 6 runs (130 atoms): 256 to 439 s each on 16 vCPUs (AMD EPYC).", "melt and quench of the insulator on the channel with PET-MAD, 10 runs (248 atoms): 749 to 1,585 s each on 16 vCPUs (AMD EPYC, Intel Xeon).", "r²SCAN relaxation of the stack in our DFT code, 10 runs (248 atoms): 198 to 351 s each on 16 vCPUs (AMD EPYC, Intel Xeon)."]}